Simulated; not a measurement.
{"formula": "YbPtSn", "space_group": "P-62m", "property": "band gap", "method": {"name": "HSE06, without phonons or spin–orbit coupling", "program": "dft", "known_error": "In our tests HSE06 closed several narrow gaps, of up to 0.3 eV, and an optical one of 0.75 eV. A zero can also be false where the real crystal has a lower symmetry."}, "notes": ["The remaining notes are on the crystal's structure and ground state.", "A real form can lie above another if it is made at high pressure or temperature. DFT can also misrank two forms, as r²SCAN puts rutile above anatase, and hcp Co above bcc.", "r²SCAN binds trivalent Yb too weakly, by about 0.6 eV for each Yb atom beyond its usual error, and divalent YbCl₂ by 0.4, in our tests against measurement. It also puts Yb's filled 4f levels too high, which narrows the gap of a compound of divalent Yb or closes it."], "caution": "The crystal's structure or ground state is in some doubt; see the notes after the results.", "values": {"band_gap_eV": 0.0, "band_gap_with_spin_orbit_eV": null}, "structure": {"cell": {"a": 7.455, "c": 4.025}, "sites": [["Yb", "3f", 0.4071, 0, 0], ["Pt", "1a", 0, 0, 0], ["Pt", "2d", "1/3", "2/3", 0.5], ["Sn", "3g", 0.7403, 0, 0.5]], "relaxed_in": "r²SCAN", "starting_structure": "a calculated one from the Materials Project"}, "ground_state": {"method": "r²SCAN", "program": "dft", "energy_above_hull_meV_per_atom": 15, "band_gap_eV": 0.0, "band_gap_with_spin_orbit_eV": 0.0, "magnetic_order": "none"}, "notes_on_the_results": {"notes": ["HSE06 with spin–orbit coupling wasn't run, since so plain a metal would have no gap with it either.", "The remaining notes are on the crystal's structure and ground state.", "The crystal lies 15 meV per atom above another structure of this formula, one built by analogy with a form of YPtSn, in space group Pnma.", "Spin–orbit coupling takes the ground state's density of states at the Fermi level from 1.10 to 1.98 per eV per atom. So large a change may come from a sharp peak, and is then unreliable."]}, "run_times": {"this_property": ["HSE06 single point with band energies (9 atoms, 112 k-points, bands at 8 k-points): 3.8 min on 16 vCPUs (AMD EPYC)."]}}